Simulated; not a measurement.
{"formula": "BaAg2SiS4", "space_group": "I222", "property": "band gap", "method": {"name": "HSE06, without phonons or spin–orbit coupling, but for the values that name the coupling", "program": "dft", "known_error": "In our tests on 80 compounds of Cu or Ag, HSE06 missed the measured gap by 0.35 eV on average, and was usually too narrow."}, "notes": ["Coordinates of k are in the reciprocal axes of the conventional cell."], "structure": {"cell": {"a": 6.692, "b": 6.915, "c": 8.014}, "sites": [["Ag", "4i", 0, 0, 0.2962], ["Ba", "2b", 0.5, 0, 0], ["Si", "2d", 0, 0.5, 0], ["S", "8k", 0.1831, 0.3179, 0.151]], "relaxed_in": "r²SCAN", "starting_structure": "a calculated one, made by putting other elements into a structure from the Materials Project or the Crystallography Open Database and relaxing it with the learned potential PET-OMat"}, "values": {"band_gap_eV": 1.96, "gap_type": "indirect", "valence_top_at": "zone-boundary point k = (0, 0, 1)", "conduction_bottom_at": "Γ", "least_direct_gap_eV": 2.28, "least_direct_gap_at": "zone-boundary point k = (0, 0, 1)", "band_gap_with_spin_orbit_eV": 1.96}, "measured": ["Measured on BaSi(AgS2)2 (I-42m): band gap 2.2 eV (powder, diffuse reflectance).", "Measured on BaAg2SiS4 (I-42m): band gap 2.32 eV (powder, diffuse reflectance).", "Measured on BaSi(AgS2)2 (I-42m): smallest direct gap 2.7 eV (powder, diffuse reflectance)."], "ground_state": {"method": "r²SCAN", "program": "dft", "energy_above_hull_meV_per_atom": 0, "band_gap_eV": 1.37, "magnetic_order": "none"}, "notes_on_the_results": {"notes": ["Spin–orbit coupling doesn't change the gap in r²SCAN on this structure, and so is taken not to change HSE06's."]}, "run_times": {"this_property": ["HSE06 single point (8 atoms, 96 k-points): 20 s on 16 vCPUs (AMD EPYC).", "r²SCAN+SOC single point with band energies (8 atoms, 4×4×4 k-mesh, with a search for the band edges over many further k-points): 12 s on 16 vCPUs (AMD EPYC).", "Together these used 8.5 vCPU-minutes.", "Of these, the runs added for a study of the band edges with spin–orbit coupling (methods run: r²SCAN+SOC) used 3.2 vCPU-minutes.", "A calculation may also rest on runs that weren't added for it."]}}